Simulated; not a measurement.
{"formula": "Sr2ScGaTe5", "space_group": "Cmc2_1", "property": "surface energy and band edges", "of": {"face": "(0 1 0)", "termination": "half a plane of Te, with Te at 0.99 Å beneath it as cut"}, "method": {"name": "r²SCAN+rVV10 on a slab, with HSE06 for the band edges that are marked so", "program": "dft", "known_error": "In our tests on ten faces, ionisation energies were on average 0.4 eV off in HSE06 and 0.8 in r²SCAN, and up to 1.1 and 1.7 too low (MgO), and seven faces' affinities 0.3 and 0.4 eV off on average, and up to 0.9 and 1.2; the surface energy is untested."}, "notes": ["The band edges are the crystal's own, and leave out the face's states in the gap.", "The cut leaves half of one plane on each side, and a face that ends in a whole plane can have very different values.", "The cut breaks 10.3 Sr–Te (3.35 to 3.80 Å) bonds per nm², for the two new faces together.", "The slab is bare and stoichiometric. A learned potential (PET-OMat) chose its cut and starting positions, from which r²SCAN+rVV10 relaxed it, with its middle held. A reconstruction may have been missed.", "The remaining notes are on the crystal's structure and ground state.", "Without spin–orbit coupling, a narrow gap in r²SCAN+rVV10 of a compound of Sb, Te, Hg or Tl can be too wide as well as too narrow.", "With spin–orbit coupling a gap in r²SCAN+rVV10 is usually too narrow, so it needn't be nearer the real one than the gap without."], "structure": {"cell": {"a": 4.292, "b": 19.579, "c": 13.624}, "sites": [["Sr", "4a", 0, 0.1202, 0], ["Sr", "4a", 0, 0.1281, 0.3635], ["Sc", "4a", 0, 0.207, 0.6594], ["Ga", "4a", 0, 0.4388, 0.2514], ["Te", "4a", 0, 0.0488, 0.6376], ["Te", "4a", 0, 0.2923, 0.0162], ["Te", "4a", 0, 0.3093, 0.313], ["Te", "4a", 0, 0.3523, 0.6796], ["Te", "4a", 0, 0.4983, 0.9162]], "relaxed_in": "r²SCAN+rVV10", "starting_structure": "a calculated one from the Alexandria database", "slab": {"atoms": 54, "thickness_A": 29.4, "surface_cell": {"a": 4.29, "b": 13.62, "gamma": 90.0}}}, "values": {"surface_energy_J_per_m2": 0.46, "ionisation_energy_eV": 5.6, "electron_affinity_eV": 4.64, "ionisation_energy_hse06_eV": 5.77, "electron_affinity_hse06_eV": 4.46, "gap_at_face_eV": 0.29, "filled_surface_states_above_valence_top_eV": 0.67, "tensile_surface_stress_averaged_over_directions_N_per_m": 0.1, "outer_atoms_move_out_from_slab_middle_A": {"Te": 0.0}}, "ground_state": {"method": "r²SCAN+rVV10", "program": "dft", "energy_above_hull_meV_per_atom": 16, "magnetic_order": "none"}, "notes_on_the_results": {"notes": ["The values leave out spin–orbit coupling, which takes the crystal's gap from 0.96 to 0.70 eV, and can move both band edges.", "Another cut of this face gives 0.5 J/m²."]}, "run_times": {"this_property": ["The learned potential PET-OMat, first guess at the structure, which DFT may not use (18 atoms): 9 s on 4 vCPUs (Intel Xeon).", "The learned potential PET-OMat, screening and relaxations of candidate slabs, 4 runs (at most 128 atoms): from 68 s (1 face) to 8.6 min (14 faces) on 16 vCPUs (AMD EPYC), summing to 13 min.", "r²SCAN+rVV10 relaxation in a fixed cell, 9 runs (cell with vacuum): from 82 s (36 atoms, 12 k-points, 6 steps) to 9.8 min (90 atoms, 4 k-points, 13 steps) on 16 vCPUs (Intel Xeon), summing to 42 min.", "r²SCAN+rVV10 single point, 25 runs: from 16 s (18 atoms, 63 k-points) to 8.6 min (54 atoms, 52 k-points, cell with vacuum) on 16 vCPUs, summing to 71 min.", "r²SCAN+rVV10 single point with band energies, 5 runs: from 16 s (18 atoms, 60 k-points, bands at 1 k-point) to 20 min (144 atoms, 6 k-points, bands at 9 k-points, cell with vacuum) on 16 vCPUs (Intel Xeon), summing to 50 min.", "r²SCAN+rVV10 single point with band energies (18 atoms, 40 k-points, bands at 1 k-point): 59 s on 4 vCPUs (Intel Xeon).", "HSE06 single point (18 atoms, 24 k-points): 36 s on 32 vCPUs (Intel Xeon).", "HSE06 single point, 2 runs (36 atoms, 8 k-points, cell with vacuum): 2.8 to 9.5 min each on 16 vCPUs (Intel Xeon).", "Together these used 51 vCPU-hours.", "These runs were for 8 cuts of its faces together."]}}